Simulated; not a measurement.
{"formula": "SrCa2Mg", "space_group": "P4/mmm", "property": "orbital make-up of the electronic states", "method": {"name": "r²SCAN, with Löwdin's projections of the states", "program": "our DFT code", "known_error": "In our tests on 61 crystals, our DFT code and VASP agreed within 0.05 eV on a centre and 1 point on a share nine times in ten, but another choice of orbitals often changes a share by 10 to 60% of itself, and typically moves a centre by 0.1 eV, or by 0.3 for an early metal's d and 0.7 for a metal's p."}, "notes": ["Our DFT code projects the states on free atoms' orbitals, made orthogonal by Löwdin's method, and our own script averages over energy, so counts and shares are approximate.", "Densities of states are of both spins, and are converged to about 5%, except beside narrow peaks and in dips. Those at the Fermi level are averaged over about 0.1 eV, so beside a steep edge they take in its tail.", "The rest of the states lies in shells that aren't named, such as most elements' outer s, or in no orbital, as between the atoms. Most metals' empty p shells aren't projected on, so their neighbours' counts and shares take in part of that weight.", "The empty d shells of Sr and Ca are projected on for the shares, and not for the counts.", "The d shells of Sr and Ca are wide enough to take in part of the neighbours' states, so their weight at the Fermi level can be too high."], "structure": {"cell": {"a": 4.028, "c": 9.987}, "sites": [["Sr", "1a", 0, 0, 0], ["Ca", "2h", 0.5, 0.5, 0.304], ["Mg", "1b", 0, 0, 0.5]], "relaxed_in": "r²SCAN", "starting_structure": "a calculated one from the Alexandria database"}, "values": {"states_at_the_fermi_level_per_eV_per_atom": 1.09, "mean_states_per_eV_per_atom_in_ranges_from_the_fermi_level": {"−1.5 to 0 eV": 0.72, "−0.3 to 0 eV": 0.97, "0 to 0.3 eV": 1.11, "0 to 1.5 eV": 1.17}, "shares_at_the_fermi_level_percent": {"Ca 3d": 41, "Sr 4d": 25, "the rest": 34}, "states_at_the_fermi_level_per_eV_per_atom_of_its_element": {"Sr 4d": 1.07, "Ca 3d": 0.9}}, "ground_state": {"method": "r²SCAN", "program": "our DFT code", "energy_above_hull_meV_per_atom": 34, "magnetic_order": "none"}, "notes_on_the_results": {"notes": ["This analysis names no shell of its elements.", "Within 1.5 eV of the Fermi level the density of states, per eV and atom and averaged over about 0.1 eV, is highest (1.78) at +1.15 eV. Within 1.5 eV of the Fermi level it is lowest (0.46) at the lower end of that range."]}, "run_times": {"this_property": ["Our DFT code, r²SCAN single point with density of states (4 atoms, 324 k-points, 1,792-point k-mesh for the density of states): 18 s on 4 vCPUs (AMD EPYC)."]}}